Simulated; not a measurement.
{"formula": "C6H6CdN4", "space_group": "P-1", "property": "Bader charges", "method": {"name": "r²SCAN+rVV10, with Bader's analysis of the density", "program": "our DFT code", "known_error": "In our tests on over 100 crystals, our DFT code's and VASP's mean charges of an element differed by 0.01 e in the median, and by about 0.3 e at most, in perchlorates, where our DFT code's match a calculation with all the electrons."}, "notes": ["Sites are numbered by element in the order of the structure's list, and are given only where an element's atoms differ by 0.05 e or more.", "A Bader charge is not an oxidation state: in a salt it's usually smaller, and in an alloy it also counts how the atoms share the space.", "Our own script averages the atoms' charges, and gives any maximum of the density on a bond between two like atoms of a non-metal or metalloid to those atoms.", "The remaining notes are on the crystal's structure and ground state.", "The gap in r²SCAN+rVV10 is typically 20 to 30% too narrow, by our tests."], "caution": "The crystal's structure or ground state is in some doubt; see the notes after the results.", "values": {"mean_charges_e": {"Cd": 1.23, "C": 0.63, "N": -1.39, "H": 0.09}, "charges_of_unlike_sites_e": {"Cd1": 1.34, "Cd2": 1.42, "Cd3": 1.07, "C1": 0.79, "C2": 1.08, "C3": 0.43, "C4": 0.33, "C5": 0.35, "C6": 0.44, "C7": 0.78, "C8": 0.33, "C9": 0.78, "C10": 0.8, "C11": 0.37, "C12": 1.08, "N1": -1.31, "N2": -1.34, "N3": -1.45, "N4": -1.45, "N5": -1.31, "N6": -1.44, "N7": -1.44, "N8": -1.34, "H1": 0.12, "H2": 0.07, "H3": 0.08, "H4": 0.07, "H5": 0.09, "H6": 0.08, "H7": 0.14, "H8": 0.05, "H9": 0.07, "H10": 0.06, "H11": 0.11, "H12": 0.13}, "mean_basin_volumes_Å3": {"Cd": 17.2, "C": 12.0, "N": 17.3, "H": 6.8}}, "structure": {"cell": {"a": 8.02, "b": 8.535, "c": 13.694, "alpha": 88.8, "beta": 77.57, "gamma": 63.37}, "sites": [["Cd", "1a", 0, 0, 0], ["Cd", "1h", 0.5, 0.5, 0.5], ["Cd", "2i", 0.2652, 0.1163, 0.2987], ["C", "2i", 0.0343, 0.6831, 0.6304], ["C", "2i", 0.1129, 0.0418, 0.7561], ["C", "2i", 0.1913, 0.1979, 0.8407], ["C", "2i", 0.1679, 0.1426, 0.5849], ["C", "2i", 0.2148, 0.2427, 0.7439], ["C", "2i", 0.2338, 0.5739, 0.9109], ["C", "2i", 0.2584, 0.0817, 0.1408], ["C", "2i", 0.2664, 0.5398, 0.1779], ["C", "2i", 0.3223, 0.8635, 0.3653], ["C", "2i", 0.4348, 0.2297, 0.3463], ["C", "2i", 0.4138, 0.4579, 0.8593], ["C", "2i", 0.4206, 0.6886, 0.9223], ["N", "2i", 0.1264, 0.0733, 0.8474], ["N", "2i", 0.1642, 0.1421, 0.6913], ["N", "2i", 0.188, 0.5804, 0.591], ["N", "2i", 0.2179, 0.0637, 0.0669], ["N", "2i", 0.2401, 0.7173, 0.9502], ["N", "2i", 0.3675, 0.7309, 0.4014], ["N", "2i", 0.4889, 0.3065, 0.389], ["N", "2i", 0.4698, 0.4668, 0.1327], ["H", "2i", 0.0718, 0.9463, 0.7335], ["H", "2i", 0.0563, 0.2664, 0.5691], ["H", "2i", 0.101, 0.5656, 0.9208], ["H", "2i", 0.1446, 0.0337, 0.5627], ["H", "2i", 0.217, 0.2449, 0.9056], ["H", "2i", 0.1907, 0.6669, 0.15], ["H", "2i", 0.2595, 0.3353, 0.7078], ["H", "2i", 0.2142, 0.4505, 0.1569], ["H", "2i", 0.2428, 0.5539, 0.2594], ["H", "2i", 0.3074, 0.1258, 0.5426], ["H", "2i", 0.4701, 0.3322, 0.8178], ["H", "2i", 0.4755, 0.7767, 0.9396]], "relaxed_in": "r²SCAN+rVV10", "starting_structure": "a measured one from the Crystallography Open Database"}, "ground_state": {"method": "r²SCAN+rVV10", "program": "our DFT code", "energy_above_hull_meV_per_atom": 231, "magnetic_order": "none"}, "notes_on_the_results": {"notes": ["The basins leave out 2% of the cell, where the density is under 0.001 electrons per bohr³.", "The remaining notes are on the crystal's structure and ground state.", "Its volume ends 7% smaller than in the measured structure from which it began."]}, "run_times": {"this_property": ["Our DFT code, r²SCAN+rVV10 single point with Bader charges (68 atoms, 60 k-points): 56 s on 16 vCPUs (AMD EPYC)."]}}